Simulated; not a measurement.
{"formula": "YScF6", "space_group": "Fm-3m", "property": "effective masses", "method": {"name": "r²SCAN without spin–orbit coupling or phonons, as the bare bands' conductivity masses, averaged over each edge's carriers at 300 K", "program": "The DFT code and BoltzTraP2 26.3.1", "known_error": "We have no test on bands as narrow as its holes', whose masses depend strongly on the functional, and whose real carriers often hop as small polarons, while in our tests the electrons' masses of 12 semiconductors were 8% off HSE06's."}, "notes": ["The distance to the next band is the least at one k-point, among the states within 0.1 eV of the edge.", "The remaining notes are on the crystal's structure and ground state.", "The gap of a halide in r²SCAN is typically 25 to 35% too narrow, by our tests."], "values": {"electron_mass_mₑ": 2.4, "electron_density_of_states_mass_mₑ": 9.0, "effective_density_of_conduction_states_at_300_K_per_cm3": 6.8e+20, "conduction_bottom_at": "Γ", "distance_to_the_next_conduction_band_eV": 0.0, "hole_mass_mₑ": 4.7, "hole_density_of_states_mass_mₑ": 19, "effective_density_of_valence_states_at_300_K_per_cm3": 2.1e+21, "valence_top_at": "Γ", "distance_to_the_next_valence_band_eV": 0.0}, "structure": {"cell": {"a": 8.383}, "sites": [["Y", "4a", 0, 0, 0], ["Sc", "4b", 0.5, 0.5, 0.5], ["F", "24e", 0.2594, 0, 0]], "relaxed_in": "r²SCAN", "starting_structure": "a calculated one from the Alexandria database"}, "ground_state": {"method": "r²SCAN", "program": "dft", "energy_above_hull_meV_per_atom": 53, "magnetic_order": "none"}, "notes_on_the_results": {"notes": ["Three bands meet at the conduction bottom.", "Three bands meet at the valence top."]}, "run_times": {"this_property": ["r²SCAN single point with band energies, 5 runs (8 atoms, 4×4×4 k-mesh): from 5 s (bands at 1 k-point) to 15 s (bands at 187 k-points) on 4 vCPUs (AMD EPYC), summing to 43 s.", "r²SCAN single point with band energies, 2 runs (8 atoms, 4×4×4 k-mesh, bands at 320 k-points): 8 to 9 s each on 16 vCPUs (AMD EPYC).", "BoltzTraP2, band interpolation and Boltzmann transport (8 atoms, 12 bands, 298 irreducible k-points): 22 s on 4 vCPUs (AMD EPYC).", "Together these used 8.9 vCPU-minutes."]}}